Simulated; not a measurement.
{"formula": "CsTmCdTe3", "space_group": "Cmcm", "property": "band gap under pressure", "method": {"name": "r²SCAN+rVV10, from cells of slightly less and more volume with the shape and atoms relaxed, at 0 K", "program": "our DFT code", "known_error": "In our tests of r²SCAN on nine mostly stiff crystals without moments, the gap's dE/d ln V was on average 1.0 eV from the measured one and its dE/dP 7 meV per GPa, though a soft crystal's error per GPa can be many times that; none of those tests used our PAW files with 4f in the core."}, "notes": ["With 4f held in the core, the band edges are those of the other electrons, and the real crystal may have a 4f level between them.", "The slopes leave out spin–orbit coupling, which can change them.", "The remaining notes are on the crystal's structure and ground state.", "Tm is calculated as trivalent, with its 4f electrons held in the core, so their moment and levels are left out. Its PAW file is pslibrary's, regenerated with an added f projector that was set by agreement with VASP.", "Tm's empty 4f level may really lie below the conduction band, and narrow the gap.", "The gap in r²SCAN+rVV10 is typically 20 to 30% too narrow, by our tests.", "With spin–orbit coupling a gap in r²SCAN+rVV10 is usually too narrow, so it needn't be nearer the real one than the gap without.", "The ground state's values with spin–orbit coupling are our DFT code's without it, plus the changes that VASP finds in r²SCAN, since our DFT code can't add it with our PAW files that hold 4f electrons in the core."], "caution": "Some of these results are doubtful; see the notes after them.", "values": {"gap_slope_with_pressure_meV_per_GPa": -90.5, "gap_slope_with_log_volume_eV": 1.93, "least_direct_gap_slope_with_log_volume_eV": 0.89, "hydrostatic_bulk_modulus_GPa": 21.3}, "structure": {"cell": {"a": 4.453, "b": 16.736, "c": 11.683}, "sites": [["Cs", "4c", 0, 0.2509, 0.25], ["Tm", "4a", 0, 0, 0], ["Cd", "4c", 0, 0.5418, 0.25], ["Te", "4c", 0, 0.9363, 0.25], ["Te", "8f", 0, 0.3766, 0.5427]], "relaxed_in": "r²SCAN+rVV10", "starting_structure": "a measured one from the Crystallography Open Database"}, "ground_state": {"method": "r²SCAN+rVV10", "program": "our DFT code", "energy_above_hull_meV_per_atom": 0, "band_gap_eV": 1.84, "band_gap_with_spin_orbit_eV": 1.59, "magnetic_order_without_4f_moments": "none"}, "notes_on_the_results": {"notes": ["With 2% less and more volume (steps of 0.02 in ln V), and the shape and atoms relaxed, the pressure changes by +0.45 and −0.40 GPa, which is a bulk modulus of 21.3 GPa. Each 1% of volume changes a by 0.21%, b by 0.59% and c by 0.19%.", "The r²SCAN+rVV10 gap changes by −40 meV when squeezed and by +37 meV when stretched, so dE/d ln V is 1.93 eV and dE/dP is −90.5 meV per GPa.", "The least direct gap changes by −19 meV when squeezed and by +17 meV when stretched, so its dE/d ln V is 0.89 eV and its dE/dP is −41.9 meV per GPa.", "A slope of under 1 eV in the volume is within the method's error, so even its sign is unsure.", "The remaining notes are on the crystal's structure and ground state.", "The ground state's band edges weren't searched for again with spin–orbit coupling, so its gap with that may be too wide."]}, "run_times": {"this_property": ["Our DFT code, r²SCAN+rVV10 relaxation in a fixed cell, 6 runs (12 atoms, 120 k-points): from 12 s (1 step) to 31 s (4 steps) on 16 vCPUs (AMD EPYC), summing to 2.2 min.", "Our DFT code, r²SCAN+rVV10 single point with band energies, 2 runs (12 atoms, 24 k-points, bands at 54 k-points): 14 s each on 16 vCPUs (AMD EPYC).", "Our DFT code, r²SCAN+rVV10 single point with band energies (12 atoms, 24 k-points, bands at 21 k-points): 20 s on 4 vCPUs (AMD EPYC).", "Together these used 43 vCPU-minutes."]}}